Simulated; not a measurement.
{"formula": "CdIn2I2Cl2", "space_group": "C2/m", "property": "one free layer's structure and bands, and the energy to peel it off the crystal", "method": {"name": "r²SCAN+rVV10, with HSE06 for the gap that is marked so", "program": "dft", "known_error": "In our tests its exfoliation energies lay within the wide scatter of measurements for three crystals and 35% under the one measurement for a fourth, the gaps of 11 monolayers were on average a fifth narrower than tunnelling spectra give on a substrate (which itself narrows them), and the ionisation energies of three dichalcogenides were within 0.15 eV of the usual values on a substrate, so that with the narrow gaps their affinities came out 0.4 to 0.6 eV too large, while wide-gap BN's ionisation energy was 1.5 eV too small. Those tests were all without HSE06."}, "notes": ["Here k is in the reciprocal vectors of the layer's cell.", "The layer's other figures leave out spin–orbit coupling.", "The layer was relaxed with about 14 Å of vacuum between its images, keeping its symmetry, and wasn't tested for distortions or unstable vibrations. Its cell is converged to about 0.3% by its stress, with any steps made between relaxations in fixed cells.", "The space group and the ground state are the bulk crystal's, as are the sizes of the errors in the later notes, though their warnings about the method hold for the layer too.", "The remaining notes are on the crystal's structure and ground state.", "The gap of a halide in r²SCAN+rVV10 is typically 25 to 35% too narrow, by our tests."], "caution": "Some of these results are doubtful; see the notes after them.", "values": {"exfoliation_energy_meV_per_Å2": 16.4, "exfoliation_energy_meV_per_atom": 76, "layer_band_gap_eV": 2.86, "layer_gap_is_direct": false, "layer_least_direct_gap_eV": 3.12, "layer_valence_top_at": "a point near k = (0.1, 0.35)", "layer_conduction_bottom_at": "a point near k = (0.43, −0.2)", "layer_band_gap_hse06_eV": 3.32, "layer_band_gap_with_spin_orbit_eV": 2.77, "layer_ionisation_energy_eV": 5.95, "layer_electron_affinity_eV": 3.1, "layer_magnetic_order": "none", "layer_thickness_between_outermost_nuclei_Å": 4.11, "layer_strain_when_freed_percent": {"least": -1.5, "greatest": 0.9}, "layer_spacing_in_the_crystal_Å": 7.05, "shortest_contact_between_layers_Å": 3.53}, "structure": {"free_layer": {"layer_group_in_its_standard_setting": "c2/m11", "cell": {"a": 4.229, "b": 7.92, "gamma": 105.49}, "columns": ["element", "x", "y", "height_Å"], "atoms": [["Cd", 0.0, 0.0, 0.0], ["In", 0.2291, 0.4583, -2.056], ["In", 0.7709, 0.5417, 2.056], ["I", 0.5378, 0.0756, -2.011], ["I", 0.4622, 0.9244, 2.011], ["Cl", 0.8308, 0.6615, -0.657], ["Cl", 0.1692, 0.3385, 0.657]], "relaxed_in": "r²SCAN+rVV10"}, "bulk_crystal": {"cell": {"a": 14.882, "b": 4.296, "c": 8.741, "beta": 124.93}, "sites": [["Cd", "2a", 0, 0, 0], ["In", "4i", 0.1373, 0, 0.5708], ["I", "4i", 0.4363, 0, 0.1603], ["Cl", "4i", 0.2001, 0, 0.3043]], "relaxed_in": "r²SCAN+rVV10", "starting_structure": "a calculated one from the Alexandria database"}}, "ground_state": {"method": "r²SCAN+rVV10", "program": "dft", "energy_above_hull_meV_per_atom": 38, "magnetic_order": "none"}, "notes_on_the_results": {"notes": ["Where the edges lie is less sure than the gap, since other valleys may come close.", "In HSE06, by the DFT code, at the same positions and without spin–orbit coupling, the layer's gap is 3.32 eV, indirect by 0.28 eV. The crystal's gap in HSE06 is 2.76 eV.", "In the DFT code's r²SCAN+rVV10, the layer's gap is 2.77 eV with spin–orbit coupling and 2.86 eV without.", "The shortest contact between the crystal's layers is In–In, which may be partly a chemical bond, unlike those in the van der Waals crystals of our tests."]}, "run_times": {"this_property": ["r²SCAN+rVV10 single point, 16 runs (7 atoms): from 10 s (15 k-points, cell with vacuum) to 27 s (72 k-points) on 4 vCPUs (Intel Xeon), summing to 5.7 min.", "r²SCAN+rVV10 relaxation in a fixed cell, 4 runs (7 atoms, 18 k-points, cell with vacuum): from 34 s (4 steps) to 42 s (5 steps) on 4 vCPUs (Intel Xeon), summing to 2.5 min.", "r²SCAN+rVV10 single point with band energies, 2 runs (7 atoms, 18 k-points, bands at 64 k-points, cell with vacuum): 10 to 12 s each on 16 vCPUs.", "r²SCAN+rVV10 single point with band energies, 2 runs (7 atoms, 18 k-points, bands at 24 k-points, cell with vacuum): 23 to 40 s each on 4 vCPUs (Intel Xeon).", "HSE06 single point with band energies (7 atoms, 20 k-points, bands at 4 k-points): 31 s on 32 vCPUs (Intel Xeon).", "HSE06 single point with band energies (7 atoms, 54 k-points, bands at 7 k-points): 24 s on 16 vCPUs (Intel Xeon).", "r²SCAN+rVV10+SOC single point with band energies (7 atoms, 15 k-points, bands at 14 k-points, cell with vacuum): 32 s on 16 vCPUs (Intel Xeon).", "Together these used 74 vCPU-minutes."]}}